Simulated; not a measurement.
{"formula": "Ba3Ni6V2O8(AsO4)4", "space_group": "P1", "property": "magnetic ground state among collinear orders", "method": {"name": "r²SCAN+U (U = 2.4 eV on Ni and 1 eV on V)", "program": "dft", "known_error": "On oxides and halides with a U in our tests, it told rightly whether a magnet has a net moment or is an antiferromagnet in 158 of 184, missed measured ordered moments by 0.3 μB on average, and gave an order to 10 of 11 that really have none. Its competing phases and elements may have used any of our builds. Put on one zero, their energies agreed within 0.13 meV per atom in nine of ten, but about one magnetic run in fifty ended in another state."}, "notes": ["The moments are spins alone, and a site's is that within a sphere whose radius is about 0.4 of its atom's shortest bond.", "A label such as Ni1 counts that element's sites, in the structure's order.", "In our tests on oxides of divalent Mn or Ni, the gap in r²SCAN with a U was mostly too narrow, by up to 1.8 eV."], "caution": "Some of these results are doubtful; see the notes after them.", "values": {"magnetic_order": "ferrimagnetic", "kind_of_order_is_decided_in_this_method": true, "net_moment_μB_per_formula_unit": 0.0, "site_moments_μB": {"Ni1": 1.7, "Ni2": -1.7, "Ni3": 1.7, "Ni4": -1.7, "Ni5": 1.71, "Ni6": -1.71}, "list_of_orders": [{"order": "the ground state's order (spins opposed in all of the Ni3–Ni6 pairs at 2.86 Å, all of the Ni3–Ni4 pairs at 2.88 Å, all of the Ni1–Ni2 pairs at 2.88 Å and all of the Ni3–Ni6 pairs at 7.86 Å)", "energy_meV_per_magnetic_atom": -4.9}, {"order": "spins opposed in all of the Ni3–Ni6 pairs at 2.86 Å, all of the Ni3–Ni4 pairs at 2.88 Å, all of the Ni1–Ni2 pairs at 2.88 Å and none of the Ni3–Ni6 pairs at 7.86 Å", "energy_meV_per_magnetic_atom": -4.9}, {"order": "spins opposed in all of the Ni3–Ni6 pairs at 2.86 Å, all of the Ni3–Ni4 pairs at 2.88 Å, none of the Ni1–Ni2 pairs at 2.88 Å and all of the Ni3–Ni6 pairs at 7.86 Å", "energy_meV_per_magnetic_atom": -3.9}, {"order": "parallel spins", "energy_meV_per_magnetic_atom": 0}]}, "structure": {"cell": {"a": 4.981, "b": 8.28, "c": 13.18, "alpha": 76.86, "beta": 79.1, "gamma": 72.5}, "sites": [["Ba", "1a", 0, 0, 0], ["Ba", "1a", 0.335, 0.0028, 0.3338], ["Ba", "1a", 0.6677, 0.0025, 0.6681], ["Ni", "1a", 0.1126, 0.5033, 0.2781], ["Ni", "1a", 0.2296, 0.4915, 0.0569], ["Ni", "1a", 0.4452, 0.5051, 0.6119], ["Ni", "1a", 0.5628, 0.4894, 0.3912], ["Ni", "1a", 0.7736, 0.5074, 0.9441], ["Ni", "1a", 0.8911, 0.4927, 0.724], ["V", "1a", 0.1015, 0.2769, 0.526], ["V", "1a", 0.7688, 0.2771, 0.1917], ["As", "1a", 0.2344, 0.7227, 0.809], ["As", "1a", 0.4316, 0.2784, 0.859], ["As", "1a", 0.5711, 0.7199, 0.1436], ["As", "1a", 0.9051, 0.7201, 0.4762], ["O", "1a", 0.0355, 0.6525, 0.5945], ["O", "1a", 0.0703, 0.3435, 0.1874], ["O", "1a", 0.1398, 0.9367, 0.7846], ["O", "1a", 0.16, 0.6515, 0.3768], ["O", "1a", 0.1763, 0.3463, 0.9585], ["O", "1a", 0.1967, 0.0629, 0.5496], ["O", "1a", 0.2762, 0.6521, 0.1475], ["O", "1a", 0.2995, 0.3454, 0.7411], ["O", "1a", 0.3646, 0.6559, 0.9273], ["O", "1a", 0.4022, 0.3436, 0.5227], ["O", "1a", 0.4755, 0.934, 0.1208], ["O", "1a", 0.4895, 0.6548, 0.7094], ["O", "1a", 0.5115, 0.3432, 0.2938], ["O", "1a", 0.5272, 0.0645, 0.883], ["O", "1a", 0.61, 0.6522, 0.4806], ["O", "1a", 0.6371, 0.3447, 0.0717], ["O", "1a", 0.7032, 0.6508, 0.2615], ["O", "1a", 0.727, 0.3462, 0.8543], ["O", "1a", 0.8102, 0.9344, 0.452], ["O", "1a", 0.8251, 0.653, 0.0433], ["O", "1a", 0.8434, 0.3438, 0.6277], ["O", "1a", 0.8635, 0.0631, 0.2153], ["O", "1a", 0.9388, 0.6552, 0.8135], ["O", "1a", 0.9704, 0.3432, 0.4059]], "relaxed_in": "r²SCAN+U (U = 2.4 eV on Ni and 1 eV on V)", "starting_structure": "a calculated one from the Materials Project"}, "ground_state": {"method": "r²SCAN+U", "program": "dft", "energy_above_hull_meV_per_atom": 0}, "notes_on_the_results": {"notes": ["By their coarse meshes of k-points, the list's energies can be several meV off.", "Its opposed Ni moments are equal, as in an antiferromagnet, and it counts as ferrimagnetic only because no symmetry relates their sites. Spins are opposed in all of the Ni3–Ni6 pairs at 2.86 Å and in all of the Ni2–Ni5 pairs at 2.86 Å.", "This is the lowest state found from 46 collinear starts. The list's distances and energies, per Ni, are from rougher runs with fewer k-points, on the structure relaxed from parallel spins. With the full k-points, and relaxed only where that promised a gain, this state lies 4.9 meV per Ni below parallel spins. Relaxing this order promised next to no gain, so its structure is the one to which the parallel start relaxed. The list leaves out further states, from −3.9 up."]}}